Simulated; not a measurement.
{"formula": "CrAs2F", "space_group": "P-1", "property": "plasma frequency and Fermi velocity", "method": {"name": "r²SCAN", "program": "The DFT code and BoltzTraP2 26.3.1", "known_error": "In our tests on 28 metals, its plasma frequencies missed the measured ones by 13% in the median and were mostly too high, most of all in the magnets Fe and FeSn, at 1.7 and 2.6 times the measured."}, "notes": ["BoltzTraP2 interpolated the bands from 1040 irreducible k-points. The sums over the Fermi surface are at 300 K, without spin–orbit coupling. The plasma frequency is Drude's, unscreened. All electrons are taken to have one mean free path λ, which isn't calculated. Correlations that make electrons heavier are left out.", "These are the figures of the magnetic order that is given, and can change much with that order.", "The remaining notes are on the crystal's structure and ground state.", "The crystal's structure is within 0.1 Å of space group C2/m.", "r²SCAN can give a metal moments that are too large, or that the real one lacks, and can choose the wrong order."], "structure": {"cell": {"a": 3.802, "b": 4.34, "c": 9.171, "alpha": 88.56, "beta": 78.1, "gamma": 82.51}, "sites": [["Cr", "2i", 0.1264, 0.4984, 0.2493], ["As", "2i", 0.2037, 0.1872, 0.4998], ["As", "2i", 0.2068, 0.9979, 0.086], ["F", "2i", 0.3658, 0.5015, 0.7666]], "relaxed_in": "r²SCAN", "starting_structure": "a calculated one from the Alexandria database"}, "values": {"plasma_frequency_eV": 2.46, "rms_fermi_velocity_1e5_m_per_s": 4.53, "resistivity_times_mean_free_path_1e-16_ohm_m2": 39.2, "lowest_plasma_frequency_eV": 1.7, "highest_plasma_frequency_eV": 3.34, "resistivity_times_mean_free_path_along_best_axis_1e-16_ohm_m2": 22.6, "resistivity_times_mean_free_path_along_worst_axis_1e-16_ohm_m2": 77.4}, "ground_state": {"method": "r²SCAN", "program": "dft", "energy_above_hull_meV_per_atom": 185, "magnetic_order": "antiferromagnetic"}, "notes_on_the_results": {"notes": ["The plasma frequency is 3.34 eV at 19° from the normal to the ac plane, 2.01 at 6° from the normal to the ab plane and 1.70 at 18° from a, with a root mean square of 2.46. On their own k-mesh, these sums have 0.21 states per eV and atom at the Fermi level.", "The resistivity times λ is 22.6 × 10⁻¹⁶ Ω m² at 17° from the normal to the ac plane, 51.6 at 9° from the normal to the ab plane and 77.4 at 16° from a, with a harmonic mean of 39.2.", "The remaining notes are on the crystal's structure and ground state.", "The crystal's relaxation began in space group I-42d with 8 atoms in the primitive cell, and didn't keep that symmetry."]}, "run_times": {"this_property": ["r²SCAN single point with band energies, 6 runs (16 atoms, 360 k-points, spin-polarised): from 92 s (bands at 141 k-points) to 4.8 min (bands at 320 k-points) on 16 vCPUs (Intel Xeon), summing to 18 min.", "BoltzTraP2, band interpolation and Boltzmann transport, 3 runs (16 atoms, 6 bands): from 4 s (141 irreducible k-points) to 12 s (1,040 irreducible k-points) on 4 vCPUs (AMD EPYC), summing to 21 s.", "Together these used 4.9 vCPU-hours."]}}